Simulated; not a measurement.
{"formula": "K3Pu2SbTe6", "space_group": "C2/m", "property": "electric field gradients and quadrupole couplings", "method": {"name": "r²SCAN+rVV10", "program": "dft", "known_error": "In our tests on 74 crystals, none a known magnet or with a U, 83 quadrupole couplings lay typically 10% from the measured ones, but small ones can be far off, and in four salts with nearly degenerate d orbitals Fe's Mössbauer splittings were mostly 1.6 to 3 times too large."}, "notes": ["The gradients are for atoms at rest. Vzz is the tensor's principal value of largest size. A coupling is the size of eQVzz/h, for the isotope's tabulated quadrupole moment Q (Stone, IAEA, INDC(NDS)-0833, 2021). A site's number counts its element's sites in the structure's order.", "Spin–orbit coupling is left out, which can move the gradients at and beside Pu, Sb and Te. In our tests it moved some heavy elements' by next to nothing, and Bi's in Bi₂Se₃ by over half.", "The gradients are those of the magnetic state, whose order, uneven filling of the orbitals or slight distortion can give a site a gradient or an asymmetry that the structure's symmetry forbids. Where it makes a site's atoms differ, the largest is given. An NQR line leaves out the hyperfine field of that order, which would split it.", "The remaining notes are on the crystal's structure and ground state.", "A partly filled 5f shell has several states in r²SCAN, and a calculation can end in one that is up to 0.1 eV per atom above the lowest, with another gap and another ranking of the magnetic orders.", "With moments on an open 5f shell, the gap in r²SCAN+rVV10 was typically one to two thirds of HSE06's in our tests, both without spin–orbit coupling, which may narrow them.", "r²SCAN+rVV10 can choose the wrong magnetic order, or give one to a crystal that really has none."], "caution": "The crystal's structure or ground state is in some doubt; see the notes after the results.", "structure": {"cell": {"a": 7.937, "b": 13.633, "c": 8.452, "beta": 108.15}, "sites": [["K", "2a", 0, 0, 0], ["K", "4g", 0, 0.3327, 0], ["Pu", "4h", 0, 0.1667, 0.5], ["Sb", "2d", 0, 0.5, 0.5], ["Te", "4i", 0.2438, 0, 0.7109], ["Te", "8j", 0.2338, 0.3361, 0.7122]], "relaxed_in": "r²SCAN+rVV10", "starting_structure": "a calculated one from the Alexandria database"}, "values": {"sites": {"K1": {"Vzz_1e21_V_per_m2": -0.96, "asymmetry": 0.57, "isotope": "39K", "quadrupole_coupling_size_MHz": 1.4, "highest_NQR_line_MHz": 0.739}, "K2": {"Vzz_1e21_V_per_m2": -0.9, "asymmetry": 0.27, "isotope": "39K", "quadrupole_coupling_size_MHz": 1.31, "highest_NQR_line_MHz": 0.661}, "Pu": {"Vzz_1e21_V_per_m2": null}, "Sb": {"Vzz_1e21_V_per_m2": -3.92, "asymmetry": 0.2, "Vzz_axis": "at 55° to its shortest bond (to Te)", "isotope": "121Sb", "quadrupole_coupling_size_MHz": 51.4, "highest_NQR_line_MHz": 15.3}, "Te1": {"Vzz_1e21_V_per_m2": 22.6, "asymmetry": 0.03}, "Te2": {"Vzz_1e21_V_per_m2": 24.5, "asymmetry": 0.19}}}, "ground_state": {"method": "r²SCAN+rVV10", "program": "dft", "energy_above_hull_meV_per_atom": 4, "magnetic_order": "antiferromagnetic"}, "notes_on_the_results": {"notes": ["In 10²¹ V/m², Vzz comes out as +9.09 (asymmetry 0.19) at Pu. That isn't given as a value, since the f shell may be partly filled, and this calculation can't be relied on for which of its orbitals are filled.", "By Löwdin's projections, Sb's p orbital along the axis of Vzz holds 0.88 electrons, and the two across it 0.82 each on average. These counts move charge from anions to cations, so they compare only between sites with like neighbours, and to about 0.03 electron. In our tests an imbalance of under 0.2 electron followed the gradient poorly.", "The remaining notes are on the crystal's structure and ground state.", "The ground state's moments on plutonium are the spins alone, without the orbital moments that spin–orbit coupling brings. The real moments on plutonium, and their order, may be quite different, or they may vanish.", "The ground state's band edges weren't searched for again with spin–orbit coupling, so its gap with that may be too wide."]}, "run_times": {"this_property": ["r²SCAN+rVV10 single point with electric field gradients (24 atoms, 48 k-points, spin-polarised): 28 min on 16 vCPUs (Intel Xeon).", "r²SCAN+rVV10 single point (24 atoms, 48 k-points, spin-polarised): 24 min on 16 vCPUs (Intel Xeon).", "Together these used 14 vCPU-hours."]}}